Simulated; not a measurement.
{"formula": "CoIr2Ga3", "space_group": "P4/mmm", "property": "Bader charges", "method": {"name": "r²SCAN, with Bader's analysis of the density", "program": "our DFT code", "known_error": "In our tests on over 100 crystals, our DFT code's and VASP's mean charges of an element differed by 0.01 e in the median, and by about 0.3 e at most, in perchlorates, where our DFT code's match a calculation with all the electrons."}, "notes": ["Sites are numbered by element in the order of the structure's list, and are given only where an element's atoms differ by 0.05 e or more.", "A Bader charge is not an oxidation state: in a salt it's usually smaller, and in an alloy it also counts how the atoms share the space.", "Our own script averages the atoms' charges, and gives any maximum of the density on a bond between two like atoms of a non-metal or metalloid to those atoms.", "Electrons between the atoms, as in an electride, count as an atom's unless the density has a maximum there.", "The values leave out spin–orbit coupling.", "The remaining notes are on the crystal's structure and ground state.", "r²SCAN puts the magnetic metals Cr, Fe and Co too low in energy beside many of their compounds, so one that has been made can seem unstable, most of all where that element is among its competing phases.", "r²SCAN can give a metal moments that are too large, or that the real one lacks, and can choose the wrong order."], "caution": "The crystal's structure or ground state is in some doubt; see the notes after the results.", "structure": {"cell": {"a": 2.966, "c": 8.985}, "sites": [["Co", "1a", 0, 0, 0], ["Ir", "2g", 0, 0, 0.3279], ["Ga", "1d", 0.5, 0.5, 0.5], ["Ga", "2h", 0.5, 0.5, 0.1511]], "relaxed_in": "r²SCAN", "starting_structure": "a calculated one from the Alexandria database"}, "values": {"mean_charges_e": {"Co": -0.23, "Ir": -0.93, "Ga": 0.7}, "charges_of_unlike_sites_e": {"Ga1": 0.9, "Ga2": 0.59}, "mean_basin_volumes_Å3": {"Co": 12.0, "Ir": 18.0, "Ga": 10.4}}, "ground_state": {"method": "r²SCAN", "program": "our DFT code", "energy_above_hull_meV_per_atom": 53, "magnetic_order": "antiferromagnetic", "kind_of_order_is_decided_in_this_method": false}, "notes_on_the_results": {"notes": ["The remaining notes are on the crystal's structure and ground state.", "The magnetic order is undecided, since the lowest states are too close to rank with confidence."]}, "run_times": {"this_property": ["Our DFT code, r²SCAN single point with Bader charges (12 atoms, 576 k-points, spin-polarised): 43 s on 16 vCPUs (AMD EPYC)."]}}